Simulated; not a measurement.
{"formula": "ZrCo4Zn8", "space_group": "I4/mmm", "property": "relaxed structure and formation energy", "method": {"name": "r²SCAN", "program": "dft", "known_error": "On magnetic metals in our tests, it missed measured formation enthalpies by 0.08 eV per atom and volumes by 2% on average. Its competing phases and elements may have used any of our builds. Put on one zero, their energies agreed within 0.13 meV per atom in nine of ten, but about one magnetic run in fifty ended in another state."}, "notes": ["A learned potential took the relaxation's first steps, and DFT finished it. No distortion of lower symmetry was looked for, except any that an order of spins or orbitals brings, so the crystal may be unstable against one.", "The hull is built from a list of measured and predicted phases of these elements, in the same method. Most of those were relaxed by a learned potential and then loosely by DFT, which in a few left the potential's cell as it was.", "In our tests the cohesive energies of 22 transition metals missed by 0.4 eV per atom on average, and a compound carries its elements' errors in proportion.", "The states at the Fermi level are averaged over about 0.1 eV.", "A label such as Zn1 counts that element's sites, in the structure's order.", "The formation energy is relative to ω-Zr (lower in r²SCAN than its usual form), ferromagnetic fcc Co (lower in r²SCAN than its usual form) and hcp Zn.", "Our list of phases has no other structure of this formula, so none was compared.", "r²SCAN puts the magnetic metals Cr, Fe and Co too low in energy beside many of their compounds, so one that has been made can seem unstable, most of all where that element is among its competing phases. In our tests, the formation energies of CoSb, Co₂P, Zr₂Co, HfCo₂, FeGe, FeSi and Cr₃Si lay about 0.1 to 0.2 eV per atom above measured ones, but those of Pt's alloys with Cr or Fe (CrPt₃, FePt, FePt₃ and Fe₃Pt) lay about as far below.", "r²SCAN can give a metal moments that are too large, or that the real one lacks, and can choose the wrong order."], "structure": {"cell": {"a": 8.518, "c": 4.843}, "sites": [["Zr", "2a", 0, 0, 0], ["Co", "8f", 0.25, 0.25, 0.25], ["Zn", "8i", 0.3389, 0, 0], ["Zn", "8j", 0.2801, 0.5, 0]], "relaxed_in": "r²SCAN", "before_relaxation": {"source": "a calculated one from the Alexandria database", "space_group": "I4/mmm", "cell": {"a": 8.524, "c": 4.963}, "sites": [["Zr", "2a", 0, 0, 0], ["Co", "8f", 0.25, 0.25, 0.25], ["Zn", "8i", 0.3372, 0, 0], ["Zn", "8j", 0.2815, 0.5, 0]]}}, "values": {"formation_energy_eV_per_atom": -0.127, "energy_above_hull_meV_per_atom": 31, "cohesive_energy_eV_per_atom": 2.92, "band_gap_eV": 0.0, "states_at_fermi_level_per_eV_per_atom": 0.5, "unenhanced_sommerfeld_coefficient_mJ_per_K2_per_mol_of_atoms": 1.17, "density_g_per_cm3": 8.03, "volume_Å3_per_atom": 13.52, "magnetic_order": "ferromagnetic", "kind_of_order_is_decided_in_this_method": true, "net_moment_μB_per_formula_unit": 6.16, "dimensions_of_bonding": 3, "is_polar": false, "nearest_neighbours_Å": {"Co–Co": 2.42, "Co–Zn": 2.46, "Zr–Zn": 2.89}, "neighbours": {"Zr": "12 Zn (4 at 2.89 and 8 at 3.06 Å) and 8 Co at 3.25 Å", "Co": "2 Co at 2.42 Å, 8 Zn (4 at 2.46 and 4 at 2.56 Å) and 2 Zr at 3.25 Å [icosahedron]", "Zn1": "4 Co at 2.56 Å, 9 Zn (5 at 2.63 to 2.75 and 4 at 3.10 Å) and 1 Zr at 2.89 Å", "Zn2": "4 Co at 2.46 Å, 6 Zn (2 at 2.63, 2 at 2.65 and 2 at 2.75 Å) and 2 Zr at 3.06 Å [distorted icosahedron]"}, "lowest_mixture_of_other_formulas": [{"formula": "ZrCo2Zn20", "space_group": "Fd-3m", "share_of_atoms": 0.708, "formation_energy_eV_per_atom": -0.161, "structure_is_from": "the Materials Project"}, {"formula": "Zr6Co23", "space_group": "Fm-3m", "share_of_atoms": 0.223, "formation_energy_eV_per_atom": -0.195, "structure_is_from": "the Materials Project"}, {"formula": "Co", "share_of_atoms": 0.069}], "energy_above_that_mixture_meV_per_atom": 31}, "run_times": {"relaxation_and_ground_state": ["The learned potential PET-OMat, first guess at the structure, which DFT may not use (13 atoms): 12 s on 4 vCPUs (Intel Xeon).", "r²SCAN single point, 3 runs (13 atoms): from 9 s (48 k-points, spin-polarised) to 17 s (256 k-points, spin-polarised, light settings) on 4 vCPUs (AMD EPYC), summing to 37 s.", "r²SCAN single point, 15 runs (spin-polarised): from 10 s (13 atoms, 500 k-points) to 2.2 min (52 atoms, 160 k-points) on 16 vCPUs, summing to 10 min.", "r²SCAN relaxation, 5 runs (spin-polarised): from 8 s (13 atoms, 256 k-points, 5 steps) to 68 s (52 atoms, 64 k-points, 4 steps) on 16 vCPUs (AMD EPYC), summing to 3.8 min.", "r²SCAN single point with band energies (13 atoms, 640 k-points, bands at 140 k-points, spin-polarised): 45 s on 16 vCPUs (Intel Xeon).", "Together these used 3.9 vCPU-hours."]}}